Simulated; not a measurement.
{"formula": "MgPt4", "space_group": "I4/m", "property": "electric field gradients and quadrupole couplings", "method": {"name": "r²SCAN", "program": "dft", "known_error": "These runs use the DFT code's usual PAW data, as the ground state did."}, "notes": ["The gradients are for atoms at rest. Vzz is the tensor's principal value of largest size. A coupling is the size of eQVzz/h, for the isotope's tabulated quadrupole moment Q (Stone, IAEA, INDC(NDS)-0833, 2021).", "Spin–orbit coupling is left out, which can move the gradients at and beside Pt. In our tests it moved some heavy elements' by next to nothing, and Bi's in Bi₂Se₃ by over half.", "We haven't compared a gradient at Pt with measurement, so the known error doesn't cover it.", "The gradients are those of the magnetic state, whose order, uneven filling of the orbitals or slight distortion can give a site a gradient or an asymmetry that the structure's symmetry forbids. Where it makes a site's atoms differ, the largest is given. An NQR line leaves out the hyperfine field of that order, which would split it."], "caution": "Some of these results are doubtful; see the notes after them.", "structure": {"cell": {"a": 6.226, "c": 3.958}, "sites": [["Mg", "2a", 0, 0, 0], ["Pt", "8h", 0.1982, 0.3959, 0]], "relaxed_in": "r²SCAN", "starting_structure": "a calculated one from the Alexandria database"}, "values": {"sites": {"Mg": {"Vzz_1e21_V_per_m2": 0.18, "asymmetry": 0.0, "isotope": "25Mg", "quadrupole_coupling_size_MHz": 0.872, "highest_NQR_line_MHz": 0.262}, "Pt": {"Vzz_1e21_V_per_m2": -3.05, "asymmetry": 0.78, "Vzz_axis": "at right angles to c"}}}, "ground_state": {"method": "r²SCAN", "program": "dft", "energy_above_hull_meV_per_atom": 84, "magnetic_order": "ferromagnetic", "kind_of_order_is_decided_in_this_method": false}, "notes_on_the_results": {"notes": ["By Löwdin's projections in the DFT code, Pt's d orbitals hold 9.11 electrons, and dxy + dx²−y² − (dxz + dyz)/2 − dz² is −0.01, with z along the axis of Vzz. These counts move charge from anions to cations, so they compare only between sites with like neighbours, and to about 0.03 electron. A positive imbalance makes Vzz more positive, but uneven p orbitals, which aren't counted, often outweigh it.", "The gradient at Pt is what is left of large parts that cancel.", "At Mg, a coarser mesh of k-points may change the gradient by up to a quarter, or by 0.04 × 10²¹ V/m² where it is small.", "The remaining notes are on the crystal's structure and ground state.", "The magnetic order is undecided, since the lowest states are too close to rank with confidence. DFT often gives a metal weak moments that the real one lacks, so this one's may not be real.", "The moments vanish in a run with spin–orbit coupling, so the magnetic order that is given may exist only without it."]}, "run_times": {"this_property": ["r²SCAN single point with electric field gradients (5 atoms, 5,324 k-points, spin-polarised): 48 s on 16 vCPUs (Intel Xeon).", "r²SCAN single point with electric field gradients on a coarser k-mesh as a check (5 atoms, 2,592 k-points, spin-polarised): 2.2 min on 4 vCPUs (Intel Xeon).", "r²SCAN single point (5 atoms, 1,215 k-points, spin-polarised): 57 s on 4 vCPUs (AMD EPYC).", "Together these used 25 vCPU-minutes."]}}